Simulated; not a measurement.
{"formula": "Ba3Ni7Al2", "space_group": "R-3m", "property": "optical response and colour of a metal", "method": {"name": "r²SCAN", "program": "dft", "known_error": "In our tests on 21 metals, its reflectance near 633 nm missed the measured one by 4 percentage points in the median, but by 19 to 28 in copper, TiN and AuAl₂, and in an earlier test by 38 in VN."}, "notes": ["The spectrum is that of independent particles, without local fields or spin–orbit coupling. The free electrons' damping isn't calculated, but taken as 0.1 eV. The transitions between bands are smeared by 0.1 eV, and their lifetimes, which would smooth peaks and dips, are left out.", "A reflectance is a flat surface's at normal incidence, and the colour is that of its mirror reflection in daylight. They and ε are means over polarisations. The film is free-standing and has that mean ε, and the sunlight is AM1.5G. The sphere is far smaller than the wavelength, and a value for a range is a mean over photon energy.", "The lowest plasmon is taken as the first energy at which ε₁ rises through zero with an ε₂ under 2, or under 5 if that zero is sharp. The strongest peak of energy loss can lie far higher. Over 8 eV ε₁ often grazes zero, so the plasmon can be many eV wide, and another zero could have counted. Its energy hasn't been tested against measurement."], "caution": "The crystal's structure or ground state is in some doubt; see the notes after the results.", "values": {"unscreened_plasma_energy_of_free_electrons_eV": 2.78, "polarisation_of_plasmon_and_onset": "none, as they are those of the mean ε", "lowest_plasmon_eV": 10.15, "interband_onset_eV": null, "reflectance_percent": {"450 nm": 50, "550 nm": 51, "633 nm": 57, "650 nm": 58}, "permittivity_at_633_nm": {"ε1": -5.4, "ε2": 14}, "interband_ε2": {"0.5 eV": 86, "0.75 eV": 45, "1 eV": 26, "1.25 eV": 24, "1.5 eV": 20, "2 eV": 13, "3 eV": 8.5, "5 eV": 6.5}, "plasmonic_quality_−ε1/ε2_at_633_nm": 0.39, "colour_CIELAB": {"L*": 77, "a*": 3, "b*": 3, "C*": 4}, "sunlight_absorbed_by_an_opaque_piece_percent": 40, "daylight_through_a_10_nm_film_percent": 34, "width_of_hyperbolic_range_eV": 0.0, "absorption_of_a_small_sphere_in_water_um2_per_um3": {"400 to 700 nm": 23, "700 to 1350 nm": 6.2}, "mean_interband_ε2_from_800_to_2500_nm": 36}, "structure": {"cell": {"a": 5.954, "c": 22.002}, "sites": [["Ba", "3a", 0, 0, 0], ["Ba", "6c", 0, 0, 0.1529], ["Ni", "3b", 0, 0, 0.5], ["Ni", "18h", 0.1323, 0.8677, 0.4069], ["Al", "6c", 0, 0, 0.3143]], "relaxed_in": "r²SCAN", "starting_structure": "a guess, made by putting other elements into a structure that a learned potential had relaxed, and scaling its cell"}, "ground_state": {"method": "r²SCAN", "program": "dft", "energy_above_hull_meV_per_atom": 221, "magnetic_order": "none"}, "notes_on_the_results": {"notes": ["The free electrons' plasma energy is 2.78 eV (2.8 across c and 2.7 along c). With the transitions between bands, the lowest plasmon lies at 10.15 eV, where the mean ε₁ rises through zero and ε₂, with the free electrons' part, is 1.3.", "The mean ε₂ of the transitions between bands is already over 1 at 0.3 eV, the lowest energy that is looked at, so no onset is given. A clear window, in which it stays under 1 just above the plasmon, is looked for only where the plasmon lies under 5 eV.", "At 633 nm, depending on the polarisation, it reflects 56% across c and 59% along c, a contrast of 3 points.", "The absorption of a small sphere of it in water has no strong, clear peak between 0.5 and 5 eV, but rises to 76 μm² per μm³ by 5 eV. The sphere's plasmon needs ε₁ near −3.5 and a small ε₂.", "From 4.32 eV to 4.43 eV, ε₁ is negative for one polarisation and positive for another. But to count as hyperbolic it has to be larger in size than ε₂ in both, and no such range is 0.05 eV wide. Within that stretch it comes nearest at 4.40 eV, where ε is 0.08 + 7.2i across c and −2.8 + 6.4i along c.", "The remaining notes are on the crystal's structure and ground state.", "The crystal's relaxation moved far from the starting structure."]}, "run_times": {"this_property": ["r²SCAN single point with independent-particle optics (12 atoms, 320 k-points, 198 bands, k·p interpolation between the k-points): 2.2 min on 4 vCPUs (AMD EPYC)."]}}